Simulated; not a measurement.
{"formula": "Pd3Pt3Ag2", "space_group": "C2/m", "property": "orbital make-up of the electronic states", "method": {"name": "r²SCAN, with Löwdin's projections of the states", "program": "our DFT code", "known_error": "In our tests on 61 crystals, our DFT code and VASP agreed within 0.05 eV on a centre and 1 point on a share nine times in ten, but another choice of orbitals often changes a share by 10 to 60% of itself, and typically moves a centre by 0.1 eV, or by 0.3 for an early metal's d and 0.7 for a metal's p."}, "notes": ["Our DFT code projects the states on free atoms' orbitals, made orthogonal by Löwdin's method, and our own script averages over energy, so counts and shares are approximate.", "A shell's centre is the mean energy of the middle 80% of its filled states, over all its element's atoms, and its marks are the means around their 10% and 90% points. Its count includes its share of the bonds, so a formally empty shell has one too.", "Energies are from the Fermi level, and states are counted down to −12 eV. A shell may have gaps between its marks, so its centre is a mean and needn't be a level. Weight in a distant band can pull a mark far out, and the centre too.", "Densities of states are of both spins, and are converged to about 5%, except beside narrow peaks and in dips. Those at the Fermi level are averaged over about 0.1 eV, so beside a steep edge they take in its tail.", "The rest of the states lies in shells that aren't named, such as most elements' outer s, or in no orbital, as between the atoms. Most metals' empty p shells aren't projected on, so their neighbours' counts and shares take in part of that weight.", "These states are calculated without spin–orbit coupling, which would split Pt 5d."], "values": {"filled_shells": {"Pd 4d": {"electrons_per_atom": 9.3, "centre_eV": -2.36, "lower_mark_eV": -4.8, "upper_mark_eV": -0.5}, "Pt 5d": {"electrons_per_atom": 9.0, "centre_eV": -2.88, "lower_mark_eV": -5.3, "upper_mark_eV": -0.5}, "Ag 4d": {"electrons_per_atom": 9.8, "centre_eV": -4.3, "lower_mark_eV": -5.7, "upper_mark_eV": -2.0}}, "states_at_the_fermi_level_per_eV_per_atom": 1.19, "mean_states_per_eV_per_atom_in_ranges_from_the_fermi_level": {"−1.5 to 0 eV": 1.55, "−0.3 to 0 eV": 1.44, "0 to 0.3 eV": 0.8, "0 to 1.5 eV": 0.4}, "shares_at_the_fermi_level_percent": {"Pt 5d": 48, "Pd 4d": 42, "Ag 4d": 3, "the rest": 7}, "states_at_the_fermi_level_per_eV_per_atom_of_its_element": {"Pd 4d": 1.33, "Pt 5d": 1.52, "Ag 4d": 0.16}}, "structure": {"cell": {"a": 5.556, "b": 11.144, "c": 4.869, "beta": 124.31}, "sites": [["Pd", "2a", 0, 0, 0], ["Pd", "4h", 0, 0.1259, 0.5], ["Pt", "2b", 0, 0.5, 0], ["Pt", "4h", 0, 0.3816, 0.5], ["Ag", "4g", 0, 0.2497, 0]], "relaxed_in": "r²SCAN", "starting_structure": "a calculated one from the Alexandria database"}, "ground_state": {"method": "r²SCAN", "program": "our DFT code", "energy_above_hull_meV_per_atom": 45, "magnetic_order": "none"}, "notes_on_the_results": {"notes": ["Within 1.5 eV of the Fermi level the density of states, per eV and atom and averaged over about 0.1 eV, is highest (1.71) at −1.10 eV. Within 1.5 eV of the Fermi level it is lowest (0.25) at +1.00 eV."]}, "run_times": {"this_property": ["Our DFT code, r²SCAN single point with density of states (8 atoms, 9×9×9 k-mesh, 16×16×16 k-mesh for the density of states): 52 s on 16 vCPUs (AMD EPYC)."]}}